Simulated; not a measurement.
{"series": "The inversion domain boundary of the type IDB* on (1 0 -1 0) in wurtzite CdS, by biaxial strain", "what_changes": "the biaxial strain", "about": "These values are gathered from the members' own records, and the series may have further members that aren't given here. A pair of members is compared in the methods that have both. The methods disagree on it if two put it in opposite orders, each by more than any stated margin, and it's otherwise too close to tell if one is within that margin. Signs are counted likewise. A percentage is null where the mean size is within the margin. Agreement between methods doesn't show that they're right.", "quantities": [{"quantity": "the fault's energy, in mJ/m²", "methods_and_checks": [{"for": ["−2% of biaxial strain", "+2% of biaxial strain"], "about": "r²SCAN relaxed a member in the DFT code, with plane waves and PAW, and any other functional is a single point on that structure, scaled to its own volume but for HSE06 and TASK. The strain lies in the fault's plane, and the crystal is free along the normal. Boundaries of this sort haven't been checked against measurements. The effect of strain or of carriers hasn't been checked against measurements."}, {"for": ["none"], "about": "r²SCAN relaxed a member in the DFT code, with plane waves and PAW, and any other functional is a single point on that structure, scaled to its own volume but for HSE06 and TASK. Boundaries of this sort haven't been checked against measurements."}], "members": [{"member": "−2% of biaxial strain", "r2SCAN": 119.0, "HSE06": 112.0, "PBEsol": 120.0, "LDA": 139.0}, {"member": "none", "r2SCAN": 104.0, "HSE06": 94.3, "PBEsol": 104.0, "LDA": 123.0}, {"member": "+2% of biaxial strain", "r2SCAN": 82.2, "HSE06": 70.7, "PBEsol": 81.3, "LDA": 99.0}], "agreement": {"margin": 2.0, "all methods": {"on_each_member's_sign": {"agree": 3, "disagree": 0}, "on_each_pair's_order": {"agree": 3, "disagree": 0}}, "HSE06 against r2SCAN": {"on_each_member's_sign": {"agree": 3, "disagree": 0}, "on_each_pair's_order": {"agree": 3, "disagree": 0}, "mean_difference": -9.4, "mean_absolute_difference_as_percent_of_the_mean_size": 9.2, "mean_absolute_difference_in_changes_between_members_as_percent_of_their_mean_size": 12.2}, "PBEsol against r2SCAN": {"on_each_member's_sign": {"agree": 3, "disagree": 0}, "on_each_pair's_order": {"agree": 3, "disagree": 0}, "mean_difference": 0.0333, "mean_absolute_difference_as_percent_of_the_mean_size": 0.6, "mean_absolute_difference_in_changes_between_members_as_percent_of_their_mean_size": 5.2}, "LDA against r2SCAN": {"on_each_member's_sign": {"agree": 3, "disagree": 0}, "on_each_pair's_order": {"agree": 3, "disagree": 0}, "mean_difference": 18.6, "mean_absolute_difference_as_percent_of_the_mean_size": 18.3, "mean_absolute_difference_in_changes_between_members_as_percent_of_their_mean_size": 8.7}}}, {"quantity": "the narrowing of the gap in the repeated cell, in eV", "methods_and_checks": [{"for": ["−2% of biaxial strain", "+2% of biaxial strain"], "about": "Repeating the fault confines an edge that it doesn't bind, which lessens a narrowing or makes it negative. A lone fault has no such part. r²SCAN relaxed a member in the DFT code, with plane waves and PAW, and any other functional is a single point on that structure, scaled to its own volume but for HSE06 and TASK. Against 12 measured falls of an exciton's energy at stacking faults, HSE06's narrowing had a median error of 23% (0.03 eV). It was within 15% for six of seven faults in 4H-SiC and 78% too large for the (4,1) fault, and 31 to 52% too small in GaN, ZnO and GaAs. Other boundaries' levels weren't checked. Cells half as long again moved five narrowings by 0.02 eV (14%) on average, and more than doubled 3C-SiC's, which is polar. The effect of strain or of carriers hasn't been checked against measurements."}, {"for": ["none"], "about": "Repeating the fault confines an edge that it doesn't bind, which lessens a narrowing or makes it negative. A lone fault has no such part. r²SCAN relaxed a member in the DFT code, with plane waves and PAW, and any other functional is a single point on that structure, scaled to its own volume but for HSE06 and TASK. Against 12 measured falls of an exciton's energy at stacking faults, HSE06's narrowing had a median error of 23% (0.03 eV). It was within 15% for six of seven faults in 4H-SiC and 78% too large for the (4,1) fault, and 31 to 52% too small in GaN, ZnO and GaAs. Other boundaries' levels weren't checked. Cells half as long again moved five narrowings by 0.02 eV (14%) on average, and more than doubled 3C-SiC's, which is polar."}], "members": [{"member": "−2% of biaxial strain", "HSE06": -0.004, "r2SCAN": -0.003, "TASK": -0.005}, {"member": "none", "HSE06": -0.01, "r2SCAN": -0.009, "TASK": -0.01}, {"member": "+2% of biaxial strain", "HSE06": -0.022, "r2SCAN": -0.023, "TASK": -0.024}], "agreement": {"margin": 0.01, "all methods": {"on_each_member's_sign": {"agree": 1, "disagree": 0, "too_close_to_tell": 2}, "on_each_pair's_order": {"agree": 2, "disagree": 0, "too_close_to_tell": 1}}, "r2SCAN against HSE06": {"on_each_member's_sign": {"agree": 1, "disagree": 0, "too_close_to_tell": 2}, "on_each_pair's_order": {"agree": 2, "disagree": 0, "too_close_to_tell": 1}, "mean_difference": 0.000333, "mean_absolute_difference_as_percent_of_the_mean_size": 8.3, "mean_absolute_difference_in_changes_between_members_as_percent_of_their_mean_size": 11.1}, "TASK against HSE06": {"on_each_member's_sign": {"agree": 1, "disagree": 0, "too_close_to_tell": 2}, "on_each_pair's_order": {"agree": 2, "disagree": 0, "too_close_to_tell": 1}, "mean_difference": -0.001, "mean_absolute_difference_as_percent_of_the_mean_size": 8.3, "mean_absolute_difference_in_changes_between_members_as_percent_of_their_mean_size": 11.1}}}]}